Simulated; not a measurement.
{"formula": "SrSO4", "space_group": "Pnma", "property": "refractive index and optical absorption", "method": {"name": "r²SCAN by independent particles, moved to HSE06's gap, without excitons, local fields, phonons or spin–orbit coupling", "program": "dft", "known_error": "In our tests on 54 crystals with direct gaps over 1.2 eV, it missed the refractive index measured below the gap by 3% on average, while Abbe numbers were about a quarter too high, and absorption near the edge was often only half the measured."}, "notes": ["The onsets share the error of HSE06's gap. In our tests on 19 crystals other than halides to which it gave over 6 eV, HSE06 missed the measured gap, mostly an edge of absorption, by 0.65 eV on average, and was usually too narrow.", "The remaining notes are on the crystal's structure and ground state.", "A crystal with this formula and space group has been made, but this one began from another, predicted structure, and needn't have the same arrangement of atoms.", "The gap in r²SCAN is typically 20 to 30% too narrow, by our tests."], "structure": {"cell": {"a": 13.974, "b": 5.2, "c": 4.634}, "sites": [["Sr", "4c", 0.0959, 0.25, 0.2171], ["S", "4c", 0.3671, 0.25, 0.1497], ["O", "4c", 0.2705, 0.25, 0.2669], ["O", "4c", 0.3679, 0.25, 0.831], ["O", "8d", 0.0783, 0.5181, 0.7473]], "relaxed_in": "r²SCAN", "starting_structure": "a calculated one from the Alexandria database"}, "values": {"refractive_index_at_long_wavelengths": 1.61, "electronic_permittivity": 2.59, "refractive_index_at_589_nm": 1.62, "refractive_index_at_589_nm_by_polarisation": {"along a": 1.63, "along b": 1.62, "along c": 1.61}, "birefringence_at_long_wavelengths": 0.016, "birefringence_at_589_nm": 0.017, "abbe_number": 82, "onset_of_direct_absorption_at_1_per_μm_eV": 8.67, "onset_above_band_gap_eV": 0.92, "onset_of_direct_absorption_at_10_per_μm_eV": 9.33, "direct_absorption_at_589_nm_per_μm": 0, "efficiency_of_an_ideal_solar_cell_0.5_μm_thick_by_direct_absorption_percent": 0.0}, "measured": ["Measured: refractive index 1.63 (celestite, at 589 nm).", "Measured: refractive index 1.622 (celestine).", "Measured: refractive index 1.62 (celestite, at 589 nm).", "Measured: refractive index 1.62 (celestite, at 589 nm, birefringent).", "Measured: refractive index 1.62 (celestite, at 589 nm, single value).", "Measured: size of the birefringence 0.009 (celestite, single crystal, at 589 nm)."], "ground_state": {"method": "r²SCAN", "program": "dft", "energy_above_hull_meV_per_atom": 43, "magnetic_order": "none"}, "notes_on_the_results": {"notes": ["Every transition is moved up by 1.15 eV, which makes the least direct gap 7.91 eV, as in HSE06. The band gap in HSE06 is 7.75 eV, and without phonons nothing is absorbed between the two.", "The transition across r²SCAN's least direct gap, at Γ, is forbidden or nearly so: its Kane energy 2|p|²/m is under 0.01 eV. The first transition at that point whose mean Kane energy is 1 eV or more lies 1.39 eV higher.", "Direct absorption that is under 1 per μm, but can still matter in a thick piece, begins at the least direct gap of 7.91 eV.", "Some polarisation reaches 1 per μm at 8.61 eV, and at 8.73 eV all of them do, a spread of 0.11 eV. By axis, it is first reached at 8.68 eV along a, 8.73 eV along b and 8.61 eV along c.", "Up to 15 eV, the mean ε₂, smoothed by 0.1 eV, has peaks of 3.0 at 10.4 eV and 3.9 at 12.0 eV.", "The remaining notes are on the crystal's structure and ground state.", "The crystal lies 43 meV per atom above another structure of this formula, one built by analogy with a form of SrSeO₄, in space group P2_1/c."]}, "run_times": {"this_property": ["HSE06 single point with band energies (24 atoms, 18 k-points, bands at 6 k-points): 18 s on 16 vCPUs (AMD EPYC).", "r²SCAN single point with independent-particle optics (24 atoms, 50 k-points, 183 bands, k·p interpolation between the k-points): 1.7 min on 4 vCPUs (AMD EPYC).", "r²SCAN single point with independent-particle optics (24 atoms, 50 k-points, 1 k-point for the optics, 74 empty bands): 31 s on 4 vCPUs (AMD EPYC).", "Together these used 14 vCPU-minutes."]}}